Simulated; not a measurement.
{"material": "Sc₃Si₅ on N-terminated diamond(110)", "family": "contacts to diamond", "design": {"semiconductor": "diamond", "face": "(110)", "contact": "Sc3Si5", "termination": "N"}, "name": "Sc₃Si₅ on N-terminated diamond(110)", "semiconductor": "diamond", "semiconductor_face": "(110)", "contact": "Sc3Si5", "contact_structure": "AlB₂ type with ordered vacancies", "contact_space_group": "P-62m", "spin": "none, so any magnetic order is left out", "terminating_element": "N", "segregated_element": null, "method": "Periodic cells of alternating semiconductor and contact, each with two interfaces and its own orientation of the contact, which takes the strain. The learned potential PET-MAD chose each cell's endings and arrangement. Our DFT code then relaxed all but the semiconductor's middle in r²SCAN (PAW, 480 eV). A barrier joins r²SCAN's Fermi level to the bulk's HSE06 band edges through the electrostatic potential in that middle, with spin–orbit coupling in the valence edge. It and the interface energy are means of the cell's two interfaces. The interface energy is against the bulk semiconductor and the strained contact, whose strain energy is the learned potential's, at the chemical potentials given, which are in the middle of any range that is left free, and against the pure element for any added atoms. That with no reservoir has each cell at the potentials that favour it least, of those that the two crystals allow. A relaxation has settled once its forces are under 0.12 eV/Å and the next step promises under 0.03 eV, or once they are under 0.35 eV/Å and two steps have gained under 0.03 eV.", "check_against_measurements": {"summary": "This method failed its comparison with measurements on such contacts. Against published hole barriers of 38 contacts on bare or terminated diamond, it was 0.62 eV off (root mean square), and 0.31 eV too high on average. The difference between two contacts or terminations was 0.66 eV off, which ties with the 0.67 eV of predicting none. Compounds and interface energies are unchecked. That comparison came before terminated faces were made to keep their order, and a rerun of most of those cases was no better. The calculated gap is 5.30 eV, against a measured 5.47 (as quoted by Baumann and Nemanich, Journal of Applied Physics 83, 2072, 1998). So these values are this method's, and aren't known to be a real contact's.", "properties": {}}, "notes": ["with one cell, the barrier is that of the arrangement found, and another search could give a different one", "every interface is clean and at 0 K; the search lets the outer 3 to 4 Å of each crystal mix, which for a reactive metal can take up most or all of the contact, as that may be only 11 Å thick", "the search is short and can miss the lowest arrangement, and the barriers have no image lowering or band bending", "the k-mesh is shifted to leave out the zone's centre, so states at a band's very edge aren't sampled; a negative barrier means that the Fermi level lies in the band, and its size is rough", "VASP supplied the band edges' small steps from the k-mesh to the true extrema, and the spin–orbit shift", "each face has one terminating atom for each of its outer atoms, and the search favoured arrangements that keep that layer on it under the contact"], "electron_barrier_eV": 2.16, "hole_barrier_eV": 3.14, "hse06_band_gap_eV": 5.3, "interface_energy_J_per_m2": 5.22, "interface_energy_with_no_reservoir_J_per_m2": 5.52, "values_are": "means over the cells", "cells_without_a_result": 0, "barrier_standard_error_eV": 0.17, "barrier_standard_error_is": "from the 0.17 eV by which such a contact's cells usually scatter", "chemical_potentials_against_the_elements_eV": {"C": 0.0, "Sc": -0.86, "Si": -0.51}, "cells": [{"contact_face": "(11-21)", "contact_strains_percent": [4.6, -5.8], "area_angstrom2": 53.8, "formula": "C156N24Sc18Si26", "electron_barrier_eV": 2.16, "hole_barrier_eV": 3.14, "interface_energy_J_per_m2": 5.22, "rough_electron_barriers_at_the_semiconductors_upper_and_lower_faces_from_the_field_in_its_middle_eV": [2.3, 2.02], "k_mesh": [4, 4, 1], "largest_force_eV_per_angstrom": 0.156, "relaxation_settled": true, "thickest_mixed_layer_angstrom": 0.0, "contact_atoms": 44, "contact_atoms_over_3.6_angstrom_from_the_semiconductors": 38, "structure_from_the_learned_potential": {"lattice_angstrom": [[0.0, 7.121, 0.0], [-7.553, 0.0, 0.0], [-2.211, 2.674, 34.143]], "species": ["Sc", "Si", "Si", "Sc", "Sc", "Si", "Si", "Si", "Si", "Si", "Sc", "Sc", "Sc", "Si", "N", "N", "N", "N", "N", "N", "N", "N", "N", "N", "N", "N", "C", "C", "C", "C", "C", "C", "C", "C", "C", "C", "C", "C", "C", "C", "C", "C", "C", "C", "C", "C", "C", "C", "C", "C", "C", "C", "C", "C", "C", "C", "C", "C", "C", "C", "C", "C", "C", "C", "C", "C", "C", "C", "C", "C", "C", "C", "C", "C", "C", "C", "C", "C", "C", "C", "C", "C", "C", "C", "C", "C", "C", "C", "C", "C", "C", "C", "C", "C", "C", "C", "C", "C", "C", "C", "C", "C", "C", "C", "C", "C", "C", "C", "C", "C", "C", "C", "C", "C", "C", "C", "C", "C", "C", "C", "C", "C", "C", "C", "C", "C", "C", "C", "C", "C", "C", "C", "C", "C", "C", "C", "C", "C", "C", "C", "C", "C", "C", "C", "C", "C", "C", "C", "C", "C", "C", "C", "C", "C", "C", "C", "C", "C", "C", "C", "C", "C", "C", "C", "C", "C", "C", "C", "C", "C", "C", "C", "C", "C", "C", "C", "C", "C", "C", "C", "C", "C", "N", "N", "N", "N", "N", "N", "N", "N", "N", "N", "N", "N", "Sc", "Sc", "Sc", "Si", "Si", "Si", "Si", "Si", "Sc", "Sc", "Sc", "Si", "Si", "Si", "Si", "Si", "Sc", "Sc", "Sc", "Si", "Si", "Si", "Si", "Si", "Sc", "Sc", "Sc", "Si", "Si", "Si"], "cartesian_positions_angstrom": [[-0.807, 6.421, -13.003], [-3.598, 0.092, -12.96], [-1.782, 1.918, -12.876], [-3.293, 4.294, -12.714], [-5.971, 1.619, -12.628], [-5.552, 6.016, -12.371], [-0.333, 3.685, -12.322], [-3.726, 2.223, -11.032], [-1.184, 5.096, -10.695], [-6.917, 6.767, -10.647], [-5.943, 4.154, -10.318], [-1.072, 2.024, -10.073], [-3.934, 6.808, -10.084], [-3.142, 4.042, -9.652], [-2.069, 3.393, -8.315], [-2.888, 6.92, -8.267], [-4.168, 4.576, -8.214], [-0.9, 1.06, -8.194], [-3.89, 0.765, -8.118], [-1.09, 4.38, -8.098], [-7.465, 0.1, -8.092], [-5.19, 3.644, -8.086], [-6.241, 0.902, -8.04], [-6.37, 4.451, -8.03], [-7.467, 3.577, -8.024], [-5.131, 0.02, -8.016], [-2.422, 2.625, -7.048], [-2.618, 6.172, -7.04], [-3.756, 1.783, -7.013], [-1.27, 5.343, -6.968], [-1.158, 1.76, -6.945], [-3.879, 5.318, -6.944], [-5.032, 2.677, -6.927], [-0.015, 6.261, -6.918], [-6.334, 5.374, -6.876], [-6.26, 1.79, -6.868], [-5.088, 6.242, -6.856], [-7.496, 2.678, -6.847], [-2.506, 3.559, -5.732], [-2.527, 7.111, -5.731], [-3.79, 4.428, -5.7], [-1.244, 0.872, -5.69], [-3.768, 0.898, -5.693], [-1.26, 4.466, -5.677], [-5.033, 3.552, -5.655], [0.0, -0.006, -5.644], [-5.046, 0.01, -5.632], [-7.546, 3.567, -5.631], [-6.304, 4.462, -5.635], [-6.291, 0.905, -5.624], [-2.519, 2.669, -4.434], [-2.521, 6.228, -4.432], [-3.772, 1.782, -4.422], [-3.774, 5.337, -4.418], [-1.265, 1.782, -4.414], [-1.262, 5.349, -4.409], [-5.036, 2.667, -4.396], [-7.549, 6.228, -4.395], [-5.028, 6.232, -4.388], [-0.004, 2.672, -4.387], [-6.298, 1.787, -4.38], [-6.288, 5.346, -4.387], [0.0, 0.0, -3.147], [-1.259, 4.451, -3.147], [0.0, 3.561, -3.147], [-1.259, 0.89, -3.147], [-5.036, 0.0, -3.147], [-6.294, 4.451, -3.147], [-5.036, 3.561, -3.147], [-6.294, 0.89, -3.147], [-2.518, 0.0, -3.147], [-3.777, 4.451, -3.147], [-2.518, 3.561, -3.147], [-3.777, 0.89, -3.147], [-6.294, 1.78, -1.888], [0.0, 6.231, -1.888], [-6.294, 5.341, -1.888], [0.0, 2.67, -1.888], [-3.777, 1.78, -1.888], [-5.036, 6.231, -1.888], [-3.777, 5.341, -1.888], [-5.036, 2.67, -1.888], [-1.259, 1.78, -1.888], [-2.518, 6.231, -1.888], [-1.259, 5.341, -1.888], [-2.518, 2.67, -1.888], [-5.036, 3.561, -0.629], [-6.294, 0.89, -0.629], [-5.036, 0.0, -0.629], [-6.294, 4.451, -0.629], [-2.518, 3.561, -0.629], [-3.777, 0.89, -0.629], [-2.518, 0.0, -0.629], [-3.777, 4.451, -0.629], [0.0, 3.561, -0.629], [-1.259, 0.89, -0.629], [0.0, 0.0, -0.629], [-1.259, 4.451, -0.629], [-3.777, 5.341, 0.629], [-5.036, 2.67, 0.629], [-3.777, 1.78, 0.629], [-5.036, 6.231, 0.629], [-1.259, 5.341, 0.629], [-2.518, 2.67, 0.629], [-1.259, 1.78, 0.629], [-2.518, 6.231, 0.629], [-6.294, 5.341, 0.629], [-7.553, 2.67, 0.629], [-6.294, 1.78, 0.629], [-7.553, 6.231, 0.629], [-2.518, 0.0, 1.888], [-3.777, 4.451, 1.888], [-2.518, 3.561, 1.888], [-3.777, 0.89, 1.888], [0.0, 0.0, 1.888], [-1.259, 4.451, 1.888], [0.0, 3.561, 1.888], [-1.259, 0.89, 1.888], [-5.036, 0.0, 1.888], [-6.294, 4.451, 1.888], [-5.036, 3.561, 1.888], [-6.294, 0.89, 1.888], [-1.259, 1.78, 3.147], [-2.518, 6.231, 3.147], [-1.259, 5.341, 3.147], [-2.518, 2.67, 3.147], [-6.294, 1.78, 3.147], [-7.553, 6.231, 3.147], [-6.294, 5.341, 3.147], [-7.553, 2.67, 3.147], [-3.777, 1.78, 3.147], [-5.036, 6.231, 3.147], [-3.777, 5.341, 3.147], [-5.036, 2.67, 3.147], [-2.522, 3.564, 4.401], [-7.551, 3.562, 4.402], [-2.518, -0.001, 4.396], [-1.258, 4.448, 4.397], [-5.034, -0.002, 4.407], [-3.778, 0.89, 4.399], [-1.259, 0.89, 4.405], [-5.042, 3.566, 4.409], [-6.29, 0.89, 4.408], [-6.298, 4.455, 4.412], [0.001, 0.004, 4.418], [-3.782, 4.452, 4.414], [-2.519, 2.672, 5.656], [-1.254, 5.336, 5.651], [-3.784, 1.781, 5.657], [-2.514, 6.236, 5.651], [-7.544, 2.669, 5.66], [-1.251, 1.783, 5.657], [-6.29, 1.772, 5.672], [-5.033, 6.226, 5.673], [-5.038, 2.682, 5.672], [-3.773, 5.346, 5.681], [-6.301, 5.347, 5.681], [-7.556, 6.231, 5.689], [-1.26, 4.439, 6.898], [-2.517, 0.015, 6.893], [-3.787, 0.907, 6.914], [-2.517, 3.558, 6.911], [-1.257, 0.893, 6.917], [0.007, 3.541, 6.925], [-6.294, 0.866, 6.944], [-5.034, 7.098, 6.936], [-6.298, 4.469, 6.952], [-5.039, 3.582, 6.955], [-3.771, 4.454, 6.962], [-0.005, 7.116, 6.982], [-2.524, 6.262, 8.121], [-1.25, 5.322, 8.136], [-2.508, 2.694, 8.169], [-3.779, 1.831, 8.162], [-6.256, 1.749, 8.18], [-5.082, 2.701, 8.187], [-1.263, 1.761, 8.185], [-7.551, 2.63, 8.194], [-3.721, 5.365, 8.252], [-5.014, 6.227, 8.254], [-6.306, 5.337, 8.277], [-0.049, 6.208, 8.283], [-2.588, 0.072, 9.305], [-3.728, 0.935, 9.314], [-1.201, 4.39, 9.32], [-2.426, 3.629, 9.34], [-0.046, 3.527, 9.366], [-4.974, 0.104, 9.374], [-6.006, 0.99, 9.391], [-1.37, 0.835, 9.39], [-6.35, 4.346, 9.425], [-5.339, 3.423, 9.44], [-3.359, 4.677, 9.548], [-0.432, 6.908, 9.597], [-1.896, 5.816, 11.071], [-4.025, 3.21, 11.05], [-6.984, 1.116, 11.196], [-4.264, 0.623, 12.038], [-1.456, 3.284, 12.076], [-0.046, 6.33, 13.144], [-3.14, 3.96, 13.602], [-5.074, 2.164, 13.578], [-2.246, 1.328, 13.762], [-4.809, 6.23, 14.068], [-7.424, 3.742, 14.105], [-1.951, 5.782, 14.386], [-6.967, 1.05, 14.397], [-5.03, 3.948, 15.436], [-0.857, 1.815, 16.164], [-2.778, 7.121, 16.185], [-7.577, 6.321, 16.354], [-2.479, 4.105, 16.509], [-5.187, 1.516, 16.505], [-7.076, 3.651, 16.822], [-4.732, 5.916, 16.834], [-2.926, 1.942, 18.076], [-6.164, 6.744, 18.676], [-0.49, 4.878, 18.668], [-5.273, 4.162, 18.857], [-0.241, 1.939, 18.933], [-2.956, 6.511, 18.957], [-4.947, 1.502, 19.304], [-2.473, 3.864, 19.374], [-0.608, 6.794, 20.426]]}, "structure_relaxed_in_r2scan": {"lattice_angstrom": [[0.0, 7.121, 0.0], [-7.553, 0.0, 0.0], [-2.155, 2.606, 34.236]], "species": ["Sc", "Si", "Si", "Sc", "Sc", "Si", "Si", "Si", "Si", "Si", "Sc", "Sc", "Sc", "Si", "N", "N", "N", "N", "N", "N", "N", "N", "N", "N", "N", "N", "C", "C", "C", "C", "C", "C", "C", "C", "C", "C", "C", "C", "C", "C", "C", "C", "C", "C", "C", "C", "C", "C", "C", "C", "C", "C", "C", "C", "C", "C", "C", "C", "C", "C", "C", "C", "C", "C", "C", "C", "C", "C", "C", "C", "C", "C", "C", "C", "C", "C", "C", "C", "C", "C", "C", "C", "C", "C", "C", "C", "C", "C", "C", "C", "C", "C", "C", "C", "C", "C", "C", "C", "C", "C", "C", "C", "C", "C", "C", "C", "C", "C", "C", "C", "C", "C", "C", "C", "C", "C", "C", "C", "C", "C", "C", "C", "C", "C", "C", "C", "C", "C", "C", "C", "C", "C", "C", "C", "C", "C", "C", "C", "C", "C", "C", "C", "C", "C", "C", "C", "C", "C", "C", "C", "C", "C", "C", "C", "C", "C", "C", "C", "C", "C", "C", "C", "C", "C", "C", "C", "C", "C", "C", "C", "C", "C", "C", "C", "C", "C", "C", "C", "C", "C", "C", "C", "N", "N", "N", "N", "N", "N", "N", "N", "N", "N", "N", "N", "Sc", "Sc", "Sc", "Si", "Si", "Si", "Si", "Si", "Sc", "Sc", "Sc", "Si", "Si", "Si", "Si", "Si", "Sc", "Sc", "Sc", "Si", "Si", "Si", "Si", "Si", "Sc", "Sc", "Sc", "Si", "Si", "Si"], "cartesian_positions_angstrom": [[-0.818, 6.371, -13.068], [-3.651, 0.098, -13.05], [-1.884, 1.904, -12.92], [-3.374, 4.313, -12.766], [-6.009, 1.619, -12.698], [-5.582, 6.045, -12.403], [-0.403, 3.647, -12.323], [-3.772, 2.194, -11.077], [-1.26, 5.136, -10.716], [-6.91, 6.86, -10.684], [-6.0, 4.166, -10.463], [-1.165, 2.025, -10.102], [-4.003, 6.758, -10.126], [-3.152, 4.047, -9.698], [-2.088, 3.385, -8.322], [-2.89, 6.914, -8.286], [-4.163, 4.575, -8.216], [-0.897, 1.073, -8.2], [-3.875, 0.781, -8.129], [-1.102, 4.361, -8.099], [-7.473, 0.1, -8.102], [-5.181, 3.634, -8.113], [-6.244, 0.888, -8.04], [-6.363, 4.457, -8.054], [-7.469, 3.58, -8.039], [-5.123, 0.019, -8.033], [-2.42, 2.631, -7.052], [-2.619, 6.175, -7.053], [-3.748, 1.781, -7.008], [-1.274, 5.333, -6.981], [-1.154, 1.763, -6.952], [-3.872, 5.305, -6.95], [-5.032, 2.684, -6.934], [-0.02, 6.27, -6.931], [-6.334, 5.367, -6.878], [-6.26, 1.777, -6.869], [-5.082, 6.25, -6.863], [-7.498, 2.691, -6.849], [-2.509, 3.551, -5.73], [-2.531, 7.106, -5.727], [-3.792, 4.424, -5.693], [-1.252, 0.874, -5.694], [-3.769, 0.903, -5.688], [-1.267, 4.468, -5.676], [-5.034, 3.55, -5.656], [-0.009, -0.006, -5.647], [-5.046, 0.01, -5.629], [-7.541, 3.578, -5.627], [-6.299, 4.466, -5.63], [-6.294, 0.898, -5.622], [-2.513, 2.667, -4.432], [-2.522, 6.229, -4.43], [-3.77, 1.782, -4.415], [-3.772, 5.332, -4.418], [-1.262, 1.772, -4.419], [-1.267, 5.343, -4.409], [-5.036, 2.667, -4.402], [-7.556, 6.229, -4.396], [-5.028, 6.23, -4.391], [-0.004, 2.673, -4.389], [-6.297, 1.782, -4.385], [-6.291, 5.347, -4.389], [0.0, 0.0, -3.147], [-1.259, 4.451, -3.147], [0.0, 3.561, -3.147], [-1.259, 0.89, -3.147], [-5.036, 0.0, -3.147], [-6.294, 4.451, -3.147], [-5.036, 3.561, -3.147], [-6.294, 0.89, -3.147], [-2.518, 0.0, -3.147], [-3.777, 4.451, -3.147], [-2.518, 3.561, -3.147], [-3.777, 0.89, -3.147], [-6.294, 1.78, -1.888], [0.0, 6.231, -1.888], [-6.294, 5.341, -1.888], [0.0, 2.67, -1.888], [-3.777, 1.78, -1.888], [-5.036, 6.231, -1.888], [-3.777, 5.341, -1.888], [-5.036, 2.67, -1.888], [-1.259, 1.78, -1.888], [-2.518, 6.231, -1.888], [-1.259, 5.341, -1.888], [-2.518, 2.67, -1.888], [-5.036, 3.561, -0.629], [-6.294, 0.89, -0.629], [-5.036, 0.0, -0.629], [-6.294, 4.451, -0.629], [-2.518, 3.561, -0.629], [-3.777, 0.89, -0.629], [-2.518, 0.0, -0.629], [-3.777, 4.451, -0.629], [0.0, 3.561, -0.629], [-1.259, 0.89, -0.629], [0.0, 0.0, -0.629], [-1.259, 4.451, -0.629], [-3.777, 5.341, 0.629], [-5.036, 2.67, 0.629], [-3.777, 1.78, 0.629], [-5.036, 6.231, 0.629], [-1.259, 5.341, 0.629], [-2.518, 2.67, 0.629], [-1.259, 1.78, 0.629], [-2.518, 6.231, 0.629], [-6.294, 5.341, 0.629], [-7.553, 2.67, 0.629], [-6.294, 1.78, 0.629], [-7.553, 6.231, 0.629], [-2.518, 0.0, 1.888], [-3.777, 4.451, 1.888], [-2.518, 3.561, 1.888], [-3.777, 0.89, 1.888], [0.0, 0.0, 1.888], [-1.259, 4.451, 1.888], [0.0, 3.561, 1.888], [-1.259, 0.89, 1.888], [-5.036, 0.0, 1.888], [-6.294, 4.451, 1.888], [-5.036, 3.561, 1.888], [-6.294, 0.89, 1.888], [-1.259, 1.78, 3.147], [-2.518, 6.231, 3.147], [-1.259, 5.341, 3.147], [-2.518, 2.67, 3.147], [-6.294, 1.78, 3.147], [-7.553, 6.231, 3.147], [-6.294, 5.341, 3.147], [-7.553, 2.67, 3.147], [-3.777, 1.78, 3.147], [-5.036, 6.231, 3.147], [-3.777, 5.341, 3.147], [-5.036, 2.67, 3.147], [-2.519, 3.559, 4.402], [-7.551, 3.559, 4.404], [-2.518, 0.002, 4.401], [-1.259, 4.449, 4.4], [-5.035, -0.001, 4.407], [-3.78, 0.892, 4.401], [-1.256, 0.89, 4.405], [-5.039, 3.562, 4.412], [-6.293, 0.888, 4.408], [-6.296, 4.453, 4.41], [0.001, 0.0, 4.416], [-3.778, 4.45, 4.414], [-2.521, 2.666, 5.652], [-1.258, 5.337, 5.654], [-3.782, 1.784, 5.653], [-2.518, 6.233, 5.652], [-7.547, 2.668, 5.66], [-1.252, 1.783, 5.659], [-6.297, 1.771, 5.669], [-5.034, 6.228, 5.671], [-5.039, 2.674, 5.671], [-3.775, 5.344, 5.68], [-6.298, 5.343, 5.677], [-7.556, 6.225, 5.684], [-1.263, 4.436, 6.895], [-2.511, 0.016, 6.891], [-3.781, 0.906, 6.902], [-2.518, 3.555, 6.902], [-1.255, 0.894, 6.918], [0.002, 3.544, 6.918], [-6.298, 0.863, 6.934], [-5.033, 7.1, 6.932], [-6.3, 4.469, 6.946], [-5.037, 3.584, 6.943], [-3.772, 4.457, 6.96], [-0.005, 7.111, 6.971], [-2.518, 6.268, 8.132], [-1.257, 5.309, 8.139], [-2.514, 2.696, 8.163], [-3.784, 1.819, 8.159], [-6.25, 1.742, 8.175], [-5.089, 2.7, 8.184], [-1.261, 1.755, 8.188], [-7.547, 2.632, 8.185], [-3.717, 5.364, 8.261], [-5.017, 6.234, 8.252], [-6.31, 5.331, 8.273], [-0.059, 6.208, 8.287], [-2.591, 0.078, 9.326], [-3.735, 0.94, 9.323], [-1.196, 4.374, 9.335], [-2.438, 3.615, 9.345], [-0.034, 3.514, 9.364], [-4.995, 0.097, 9.37], [-6.014, 0.994, 9.389], [-1.358, 0.836, 9.398], [-6.326, 4.35, 9.424], [-5.327, 3.414, 9.434], [-3.345, 4.7, 9.556], [-0.447, 6.875, 9.607], [-1.949, 5.775, 11.122], [-3.994, 3.132, 11.056], [-7.025, 1.107, 11.204], [-4.28, 0.543, 12.053], [-1.471, 3.22, 12.108], [-0.013, 6.274, 13.16], [-3.137, 3.866, 13.69], [-5.046, 2.122, 13.604], [-2.243, 1.266, 13.823], [-4.78, 6.243, 14.176], [-7.447, 3.68, 14.175], [-1.936, 5.732, 14.402], [-6.98, 1.006, 14.441], [-5.118, 3.97, 15.557], [-0.872, 1.754, 16.218], [-2.782, 7.075, 16.215], [-7.557, 6.257, 16.356], [-2.485, 4.112, 16.589], [-5.257, 1.472, 16.58], [-7.134, 3.587, 16.885], [-4.729, 5.9, 16.913], [-2.922, 1.893, 18.098], [-6.165, 6.684, 18.705], [-0.493, 4.859, 18.711], [-5.219, 4.042, 18.824], [-0.219, 1.924, 19.002], [-3.015, 6.452, 19.03], [-4.921, 1.414, 19.357], [-2.452, 3.799, 19.441], [-0.673, 6.767, 20.499]]}}], "notes_on_the_results": {"notes": ["the search could add or remove atoms at the chemical potentials given, as if from a reservoir, and the interface energy includes what that gained; had the two crystals been their only source, with pure elements left over, the same cells would give 5.52 J/m², or less if those elements reacted in turn"]}, "run_times": ["structure search with the learned potential PET-MAD (224 atoms): 1,540 s on 16 vCPUs (AMD EPYC).", "r²SCAN relaxation in our DFT code (224 atoms): 434 s on 16 vCPUs (Intel Xeon).", "r²SCAN single point in our DFT code (224 atoms): 303 s on 16 vCPUs (AMD EPYC)."]}